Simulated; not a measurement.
{"material": "A free film of monoclinic (P2₁/c) ZrO2 with (100) faces, 6 layers of cations thick, at its crystal's own lattice, with 2 × (HF taken up) on each face of the cell", "series": ["A free film of monoclinic (P2₁/c) ZrO2 with (100) faces, 6 layers of cations thick, at its crystal's own lattice, with both faces ended alike. What changes is the ending.", "A free film of ZrO2 with faces that come from the fluorite cube's {100}, 6 layers of cations thick, at its crystal's own lattice, with 2 × (HF taken up) on each face of the cell. What changes is the phase and its face.", "A free film of a compound in the phase monoclinic (P2₁/c) with (100) faces, 6 layers of cations thick, at its crystal's own lattice, with 2 × (HF taken up) on each face of the cell. What changes is the compound.", "A free film of monoclinic (P2₁/c) ZrO2 with (100) faces, 6 layers of cations thick, at its crystal's own lattice, with n × (HF taken up) on each face of the cell. What changes is the number n."], "method": "Plane-wave PAW DFT in VASP 6.6.1, with static nuclei and a 600 eV cutoff, on a neutral periodic film of Zr12O24F4H4 with 14 Å of vacuum and a dipole correction. It was cut from the crystal's r²SCAN+rVV10 structure (indexed on a cell of 5.130, 5.234 and 5.291 Å at 90.0°, 99.1° and 90.0°), with a face of 5.234 × 5.291 Å at 90.0°. Energies are on a 2×2 k-mesh that is shifted off Γ. Levels are on a 2×2 one with Γ, which can miss a band's edge, and so are HSE06's energies, as differences from r²SCAN+rVV10's. One-shot HSE06 is HSE06's energy and levels on r²SCAN+rVV10's orbitals, without self-consistency. There is no vibrational energy, substrate or electrode. The learned potential PET-MAD, with an electrostatic term of ours, relaxed 483 arrangements of a face on 1 cut of the crystal, with the inside held, and then 22 whole films. It also relaxed 1 start made from the forms that like films take at another thickness or strain, in a smaller cell or in a like compound. This film comes from such a start. With steps from PET-MAD, r²SCAN+rVV10 relaxed 2 structures, and this is the lowest that keeps the phase. The others ended +0.65 eV from it. No larger cell was searched, and no other phase unless this film or a like one fell into it. Every atom was free, with no symmetry. The other functionals' values are single points on that structure and on its crystal's. By our own marks, a film keeps its phase if at most a twentieth of its middle layers' bonds break, as few are new, and as vectors they lie within 0.42 Å of the crystal's on average. A bond that moves by over 1.2 Å counts as broken.", "known_errors": ["We have no measured energy for this sort of ending.", "The crystals' ionisation energies in HSE06, one-shot or self-consistent, against 9 from photoemission on oxides and GaN: 7% off on average (our mark is 10%), and 3 are too large in size; the changes between them are 71% off (mark 50%), and 24 of 27 go the right way. This missed our marks.", "A search with twice the effort, from another seed, found a lower form, by over 0.02 J/m², in 3 of 34 films with an ending or moved ions that keep their phase. The largest gain was 0.09 J/m², or 8% of their mean surface energy.", "The records give the forms so found, but a film with no such start may have missed as much.", "With hydrogen on the faces, the levels depend on which of several nearly tied arrangements is lowest. In 33 of our first 94 watered films with several forms, those within 0.1 eV of each other differed by over 0.5 eV in the vacuum's step, and by up to 1.9 eV, or 30% of an ionisation energy.", "In PBEsol, Quantum ESPRESSO's energies for each area differ from VASP's by 1.1% on average, in 82 of our bare films.", "On average over the 319 of our bare ZrO2 films that had both, one-shot HSE06 differs from self-consistent HSE06 by 0.2% in the energy for each area, +0.05 eV (+0.6%) in the ionisation energy and +0.12 eV (+2.4%) in the gap."], "thickness_at_the_crystal's_density_nm": 1.52, "r²SCAN+rVV10_phase": "Of the 44 bonds that its middle has as cut, it has broken 0, and it has made 0 new. As vectors they lie 0.02 Å from the crystal's. The coordination there is 6.7. So it keeps its phase.", "energies": {"about": "The film's energy over that of its crystal and the gases, for the area of its two faces, so it's their mean. The cell takes up 4 HF, as free molecules at 0 K.", "surface_energy_J_per_m2": {"r²SCAN+rVV10": -0.936, "r²SCAN": -1.031, "PBEsol": -0.875, "LDA": -1.079, "one-shot HSE06": -0.926, "HSE06": -0.931}, "the_compound's_usual_phase": "monoclinic (P2₁/c)", "the_film's_energy_over_that_phase's_crystal_and_the_gases_meV_per_cation": {"r²SCAN+rVV10": -269.7, "r²SCAN": -297.1, "PBEsol": -252.1, "LDA": -310.8, "one-shot HSE06": -266.9, "HSE06": -268.1}, "coverage": "7.22 × (HF taken up) per nm²", "energy_of_the_change_from_the_bare_film_eV": {"for": "each (HF taken up)", "r²SCAN+rVV10": -2.495, "r²SCAN": -2.387, "PBEsol": -2.136, "LDA": -2.504, "one-shot HSE06": -2.206, "HSE06": -2.208, "methods_agree_on_the_sign": "yes"}}, "r²SCAN+rVV10_stress": {"about": "The film's stress beyond its crystal's, as the mean of its two faces. It's positive where a face would shrink, and x is along the cell's first axis.", "surface_stress_N_per_m": {"xx": 0.99, "yy": -0.98, "xy": 0.0}}, "levels_eV": {"the_top's_vacuum_over_the_bottom's": {"r²SCAN+rVV10": 0.0, "r²SCAN": 0.0, "PBEsol": 0.0, "LDA": 0.0, "HSE06": 0.0}, "about_the_edges": "Against the vacuum beside each face. The film's own edges are its last filled and first empty levels, wherever in the film they lie. The crystal's edges are those of the bulk, placed by the mean potential at the middle layers' cations, so they leave out surface states and confinement.", "the_film's_own_edges": {"r²SCAN+rVV10": {"top": {"ionisation_energy": 6.57, "electron_affinity": 2.37}, "bottom": {"ionisation_energy": 6.57, "electron_affinity": 2.37}, "gap": 4.2}, "one-shot HSE06": {"top": {"ionisation_energy": 7.31, "electron_affinity": 1.92}, "bottom": {"ionisation_energy": 7.31, "electron_affinity": 1.92}, "gap": 5.39}, "HSE06": {"top": {"ionisation_energy": 7.29, "electron_affinity": 1.99}, "bottom": {"ionisation_energy": 7.29, "electron_affinity": 2.0}, "gap": 5.3}}, "the_crystal's_edges": {"r²SCAN+rVV10": {"top": {"ionisation_energy": 6.62, "electron_affinity": 2.48}, "bottom": {"ionisation_energy": 6.63, "electron_affinity": 2.48}, "gap": 4.14}, "one-shot HSE06": {"top": {"ionisation_energy": 7.36, "electron_affinity": 2.04}, "bottom": {"ionisation_energy": 7.36, "electron_affinity": 2.04}, "gap": 5.32}, "HSE06": {"top": {"ionisation_energy": 7.34, "electron_affinity": 2.12}, "bottom": {"ionisation_energy": 7.34, "electron_affinity": 2.12}, "gap": 5.22}}, "change_in_the_crystal's_ionisation_energy_from_the_bare_film_as_the_faces'_mean": {"r²SCAN+rVV10": -1.15, "one-shot HSE06": -1.15, "HSE06": -1.18, "methods_agree_on_the_sign": "yes"}}, "r²SCAN+rVV10_structure": {"about": "Coordinations are Hoppe's effective ones, with their weighted bond lengths. An anion's charge is Bader's, with its hydrogens'. A face's anions are those down to 1.2 Å under its outer layer of cations.", "space_group_within_0.05_A": "P2_1/c", "its_cut_leaves_two_like_faces": true, "the_crystal": {"coordination": 6.7, "bond_A": 2.143, "bader_charge_e": 2.67, "anions": ["4 O on 3 cations at 2.10 Å, -1.31 e", "4 O on 4 cations at 2.21 Å, -1.36 e"]}, "layers_of_cations_from_the_top": {"coordination": [6.9, 6.7, 6.7, 6.7, 6.7, 6.9], "bond_A": [2.125, 2.142, 2.143, 2.143, 2.142, 2.125], "bader_charge_e": [2.74, 2.68, 2.67, 2.67, 2.68, 2.74]}, "spacings_between_them_A": [2.801, 2.274, 2.804, 2.274, 2.8], "their_changes_from_the_crystal's_percent": [0.0, 0.5, 0.1, 0.5, 0.0], "each_face's_anions_and_any_foreign_ones_inside": {"top": ["2 F on 2 cations at 2.17 Å, -0.79 e", "2 O on 3 cations at 2.09 Å, -1.29 e", "2 OH on 2 cations at 2.17 Å, -0.66 e"], "bottom": ["2 F on 2 cations at 2.17 Å, -0.79 e", "2 O on 3 cations at 2.09 Å, -1.29 e", "2 OH on 2 cations at 2.17 Å, -0.66 e"]}, "cell_A": [[5.234, 0.0, 0.0], [0.0, 5.291, 0.0], [0.0, 0.0, 30.4]], "fractional_positions": {"H": "0.4179 0.9940 0.7701; 0.0821 0.4940 0.7700; 0.5823 0.1588 0.2300; 0.9175 0.6588 0.2299", "O": "0.1996 0.3824 0.7553; 0.3005 0.8824 0.7553; 0.1792 0.7649 0.6777; 0.3208 0.2650 0.6776; 0.6737 0.5805 0.6560; 0.8266 0.0806 0.6560; 0.2427 0.5121 0.5919; 0.2574 0.0121 0.5919; 0.7431 0.9848 0.5751; 0.7569 0.4848 0.5751; 0.1605 0.9042 0.5120; 0.3394 0.4042 0.5120; 0.6606 0.7494 0.4880; 0.8395 0.2495 0.4880; 0.2431 0.6687 0.4249; 0.2569 0.1687 0.4249; 0.7425 0.1414 0.4082; 0.7574 0.6414 0.4081; 0.1731 0.0722 0.3440; 0.3266 0.5723 0.3440; 0.6789 0.8882 0.3223; 0.8211 0.3882 0.3223; 0.6997 0.2705 0.2447; 0.8002 0.7705 0.2447", "F": "0.7815 0.7966 0.7372; 0.7185 0.2966 0.7372; 0.2812 0.8560 0.2628; 0.2187 0.3559 0.2628", "Zr": "0.4577 0.5888 0.7131; 0.0424 0.0888 0.7131; 0.9591 0.7530 0.6209; 0.5408 0.2530 0.6209; 0.0415 0.2436 0.5461; 0.4585 0.7436 0.5461; 0.5414 0.4101 0.4539; 0.9585 0.9101 0.4539; 0.4592 0.9002 0.3791; 0.0408 0.4002 0.3791; 0.5423 0.5640 0.2870; 0.9576 0.0640 0.2870"}}, "notes_on_the_results": {"doubts": ["It lies on another cut of the crystal than the one that breaks the fewest bonds, on which it ended higher or left its phase. Like films may lie on either cut, and a difference between them can be mainly due to that.", "The bare film that its change counts from lies on another cut of the crystal, so that change includes rearranging the film from one cut to the other."]}, "run_times": ["a crystal's r²SCAN+rVV10 relaxation in VASP, with steps from PET-MAD (12 atoms): 274 s on 16 vCPUs (AMD EPYC).", "a search of the faces with the learned potential PET-MAD, 5 runs (36 to 44 atoms): 123 to 289 s each on 16 vCPUs (AMD EPYC, Intel Xeon).", "a film's r²SCAN+rVV10 relaxation in VASP, with steps from PET-MAD, 4 runs (36 to 44 atoms): 262 to 1,826 s each on 16 vCPUs (AMD EPYC, Intel Xeon).", "relaxations with the learned potential PET-MAD, 3 runs (36 to 44 atoms): 18 to 36 s each on 8 vCPUs (AMD EPYC).", "a film's single points in VASP, in r²SCAN+rVV10, r²SCAN, PBEsol and the LDA, with Bader's charges by critic2, 2 runs (36 to 44 atoms): 609 to 847 s each on 16 vCPUs (AMD EPYC).", "a film's one-shot HSE06 single point in VASP, after one in r²SCAN+rVV10, 2 runs (36 to 44 atoms): 437 to 880 s each on 16 vCPUs (AMD EPYC, Intel Xeon).", "a film's HSE06 single point in VASP, after one in r²SCAN+rVV10, 2 runs (36 to 44 atoms): 2,737 to 3,034 s each on 32 vCPUs (AMD EPYC).", "a crystal's single points in VASP, in r²SCAN+rVV10, r²SCAN, PBEsol and the LDA, with Bader's charges by critic2 (12 atoms): 187 s on 8 vCPUs (AMD EPYC).", "a crystal's one-shot HSE06 single point in VASP, after one in r²SCAN+rVV10, 2 runs (12 atoms): 177 to 197 s each on 8 vCPUs (AMD EPYC).", "a crystal's HSE06 single point in VASP, after one in r²SCAN+rVV10 (12 atoms): 854 s on 16 vCPUs (AMD EPYC).", "a crystal's single points in VASP, in r²SCAN+rVV10, r²SCAN, PBEsol and the LDA, with Bader's charges by critic2 (12 atoms): 179 s on 16 vCPUs (AMD EPYC).", "a crystal's HSE06 single point in VASP, after one in r²SCAN+rVV10 (12 atoms): 1,148 s on 32 vCPUs (AMD EPYC).", "a molecule's r²SCAN+rVV10 relaxation in VASP, and its single points in the other functionals (2 atoms): 496 s on 16 vCPUs (AMD EPYC)."]}